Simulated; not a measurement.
{"formula": "SrAu2Al2", "space_group": "P4/nmm", "property": "surface energy and work function", "of": {"face": "(1 0 0)", "termination": "SrAu2Al2, with SrAu2Al2 at 2.24 Å beneath it as cut"}, "method": {"name": "r²SCAN on a slab", "program": "dft", "known_error": "In our r²SCAN tests, work functions were 0.2 eV too low on average and up to 0.7 (37 faces of 16 crystals), and five elements' mean surface energies within 21% of measurement; compounds' are untested."}, "notes": ["The surface stress is rough: in our test on one face of a metal, it went from 0.8 to 1.9 N/m with the mesh and the thickness.", "The cut breaks 12.7 Sr–Al (3.43 to 3.47 Å), 12.7 Sr–Au (3.42 to 3.46 Å), 8.4 Au–Al (2.60 to 2.63 Å), 4.2 Al–Al (3.17 Å) and 4.2 Au–Au (3.17 Å) bonds per nm², for the two new faces together.", "The slab is bare and stoichiometric. A learned potential (PET-OMat) chose its cut and starting positions, from which r²SCAN relaxed it. A reconstruction may have been missed, and no other thickness was tried.", "The values leave out spin–orbit coupling.", "The remaining notes are on the crystal's structure and ground state.", "A real form can lie above another if it is made at high pressure or temperature. DFT can also misrank two forms, as r²SCAN puts rutile above anatase, and hcp Co above bcc."], "caution": "The crystal's structure or ground state is in some doubt; see the notes after the results.", "structure": {"origin_choice": 2, "cell": {"a": 4.486, "c": 10.556}, "sites": [["Sr", "2c", 0.25, 0.25, 0.2491], ["Au", "2a", 0.75, 0.25, 0], ["Au", "2c", 0.25, 0.25, 0.6295], ["Al", "2b", 0.75, 0.25, 0.5], ["Al", "2c", 0.25, 0.25, 0.8753]], "relaxed_in": "r²SCAN", "starting_structure": "a calculated one from the Materials Project", "slab": {"atoms": 30, "thickness_A": 13.5, "surface_cell": {"a": 4.49, "b": 10.56, "gamma": 90.0}}}, "values": {"surface_energy_J_per_m2": 1.0, "work_function_eV": 3.79, "tensile_surface_stress_averaged_over_directions_N_per_m": 0.9, "outer_atoms_move_out_from_slab_middle_A": {"Sr": 0.01, "Au": -0.13, "Al": {"least": -0.13, "greatest": 0.15}}}, "ground_state": {"method": "r²SCAN", "program": "dft", "energy_above_hull_meV_per_atom": 8, "magnetic_order": "none"}, "notes_on_the_results": {"notes": ["The remaining notes are on the crystal's structure and ground state.", "The crystal lies 8 meV per atom above another structure of this formula, one from OQMD in space group I4/mmm."]}, "run_times": {"this_property": ["The learned potential PET-OMat, first guess at the structure, which DFT may not use (10 atoms): 9 s on 4 vCPUs (AMD EPYC).", "The learned potential PET-OMat, screening and relaxations of candidate slabs, 3 runs (at most 112 atoms): from 29 s (1 face) to 4.3 min (13 faces) on 16 vCPUs, summing to 5.3 min.", "r²SCAN relaxation in a fixed cell, 4 runs (cell with vacuum): from 14 s (10 atoms, 81 k-points, 4 steps) to 58 s (40 atoms, 18 k-points, 6 steps) on 16 vCPUs (AMD EPYC), summing to 2.4 min.", "r²SCAN single point, 7 runs: from 11 s (10 atoms, 1,183 k-points) to 55 s (40 atoms, 45 k-points, cell with vacuum) on 16 vCPUs (AMD EPYC), summing to 3.9 min.", "r²SCAN single point (10 atoms, 169 k-points, cell with vacuum): 26 s on 4 vCPUs (AMD EPYC).", "Together these used 3.1 vCPU-hours.", "These runs were for 4 cuts of its faces together."]}}